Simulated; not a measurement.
{"formula": "LiYb2IrO6", "space_group": "P2_1/c", "property": "relaxed structure and formation energy", "method": {"name": "r²SCAN", "program": "our DFT code", "known_error": "On oxides and halides in our tests, it missed measured formation enthalpies by 0.07 eV per atom and volumes by 1% on average. Its competing phases and elements may have used any of our builds. Put on one zero, their energies agreed within 0.13 meV per atom in nine of ten, but about one magnetic run in fifty ended in another state."}, "notes": ["The values with spin–orbit coupling rest on a further run, with no atom moved and the spins started along c. All the others leave it out. In our tests on six compounds, our DFT code and VASP differed by 0.01 eV per atom on average in the coupling's effect on the formation energy.", "The hull is built from a list of measured and predicted phases of these elements, in the same method. Most of those were relaxed by a learned potential and then loosely by DFT, which in a few left the potential's cell as it was.", "In our tests the cohesive energies of 22 transition metals missed by 0.4 eV per atom on average, and a compound carries its elements' errors in proportion.", "A label such as O1 counts that element's sites, in the structure's order.", "The formation energy is relative to bcc Li, fcc Yb, fcc Ir and O₂ molecules.", "Our list of phases has no other structure of this formula, so none was compared.", "r²SCAN binds trivalent Yb too weakly, by about 0.6 eV for each Yb atom beyond its usual error, and divalent YbCl₂ by 0.4, in our tests against measurement. It also puts Yb's filled 4f levels too high, which narrows the gap of a compound of divalent Yb or closes it.", "Its gap is called direct or indirect in the zone of the magnetic cell, which is twice as large as the crystal's primitive cell and folds its bands.", "Beside the open 4f shell of trivalent Ce, Eu or Yb, the gap in r²SCAN usually opens at the 4f levels, and was 4 to 8 times too narrow in our tests on five oxides.", "The magnetic orders were compared without spin–orbit coupling, which is strong on Ir, and can change which is lowest.", "r²SCAN can choose the wrong magnetic order, or give one to a crystal that really has none."], "caution": "Some of these results are doubtful; see the notes after them.", "values": {"formation_energy_eV_per_atom": -2.376, "energy_above_hull_meV_per_atom": 23, "cohesive_energy_eV_per_atom": 5.36, "band_gap_eV": 0.16, "gap_is_direct": false, "least_direct_gap_eV": 0.17, "density_g_per_cm3": 9.65, "volume_Å3_per_atom": 11.04, "magnetic_order": "antiferromagnetic", "kind_of_order_is_decided_in_this_method": false, "net_moment_μB_per_formula_unit": 0.0, "formation_energy_with_spin_orbit_eV_per_atom": -2.41, "band_gap_with_spin_orbit_eV": 0.15, "dimensions_of_bonding": 3, "is_polar": false, "nearest_neighbours_Å": {"Ir–O": 1.94, "Li–O": 2.05, "Yb–O": 2.22}, "neighbours": {"Li": "6 O (2 at 2.05, 2 at 2.08 and 2 at 2.12 Å) [LiO₆ octahedron, angles 86 to 94°]", "Yb": "8 O at 2.22 to 2.74 Å [1 more O at 3.21 Å]", "Ir": "6 O (2 at 1.94, 2 at 1.96 and 2 at 1.97 Å) [IrO₆ octahedron]", "O1": "1 Ir at 1.97 Å, 1 Li at 2.08 Å and 3 Yb (1 at 2.26, 1 at 2.44 and 1 at 2.58 Å)", "O2": "1 Ir at 1.94 Å, 1 Li at 2.12 Å and 3 Yb (1 at 2.27, 1 at 2.42 and 1 at 2.74 Å)", "O3": "1 Ir at 1.96 Å, 1 Li at 2.05 Å and 2 Yb at 2.22 and 2.24 Å"}, "shortest_distances_of_other_pairs_Å": {"Li–Yb": 2.99, "Yb–Ir": 3.03, "Yb–Yb": 3.66, "Li–Ir": 3.76}, "lowest_mixture_of_other_formulas": [{"formula": "Yb6IrO12", "space_group": "R-3", "share_of_atoms": 0.633, "formation_energy_eV_per_atom": -2.94, "structure_is_by_analogy": true}, {"formula": "Li3IrO4", "space_group": "C2/m", "share_of_atoms": 0.267, "formation_energy_eV_per_atom": -1.658, "structure_is_from": "OQMD"}, {"formula": "IrO2", "space_group": "P4_2/mnm", "share_of_atoms": 0.1, "formation_energy_eV_per_atom": -0.949, "structure_is_from": "the Materials Project"}], "energy_above_that_mixture_meV_per_atom": 23}, "structure": {"cell": {"a": 5.237, "b": 5.604, "c": 9.04, "beta": 123.7}, "sites": [["Li", "2a", 0, 0, 0], ["Yb", "4e", 0.2207, 0.0822, 0.7461], ["Ir", "2d", 0.5, 0, 0.5], ["O", "4e", 0.136, 0.1842, 0.4432], ["O", "4e", 0.2617, 0.7078, 0.4335], ["O", "4e", 0.3776, 0.0434, 0.2535]], "relaxed_in": "r²SCAN", "before_relaxation": {"source": "a guess, made by putting other elements into another crystal's structure, and relaxing or resizing it with learned potentials", "space_group": "P2_1/c", "cell": {"a": 5.219, "b": 5.632, "c": 9.053, "beta": 123.57}, "sites": [["Li", "2a", 0, 0, 0], ["Yb", "4e", 0.2197, 0.0808, 0.7446], ["Ir", "2d", 0.5, 0, 0.5], ["O", "4e", 0.1334, 0.1848, 0.4439], ["O", "4e", 0.2592, 0.7054, 0.4324], ["O", "4e", 0.3791, 0.0457, 0.2542]]}}, "notes_on_the_results": {"notes": ["DFT reaches this structure both by itself and after a learned potential has taken the relaxation's first steps. No distortion of lower symmetry was looked for, except any that an order of spins or orbitals brings, so the crystal may be unstable against one.", "Through its 6 O, Li shares faces with 2 Yb, edges with 4 Yb, and corners with 2 Yb and 6 Ir. Through its 8 O, Yb shares faces with 1 Li and 1 Ir, edges with 2 Li, 4 Yb and 2 Ir, and corners with 1 Li, 6 Yb and 1 Ir. Through its 6 O, Ir shares faces with 2 Yb, edges with 4 Yb, and corners with 6 Li and 2 Yb.", "The relaxed crystal is itself among the listed phases, one built by analogy with a form of LiSm₂IrO₆.", "The magnetic order is undecided, since the lowest states are too close to rank with confidence.", "Spin–orbit coupling changes the gap by at most a third, and on average narrows the direct gaps by under a third of the least one, so the bands are taken not to be inverted by it. Its band edges weren't searched for again with spin–orbit coupling, so its gap with that may be too wide."]}, "run_times": {"relaxation_and_ground_state": ["The learned potential PET-MAD, first guess at the structure, which DFT may not use (20 atoms): 16 s on 4 vCPUs (AMD EPYC).", "Our DFT code, r²SCAN single point, 3 runs (20 atoms): from 8 s (120 k-points, light settings) to 18 s (48 k-points, spin-polarised) on 4 vCPUs (AMD EPYC), summing to 42 s.", "Our DFT code, r²SCAN single point, 31 runs (spin-polarised): from 8 s (20 atoms, 120 k-points, light settings) to 1.7 min (40 atoms, 240 k-points) on 16 vCPUs (AMD EPYC), summing to 14 min.", "Our DFT code, r²SCAN relaxation, 6 runs (spin-polarised): from 11 s (20 atoms, 72 k-points, 4 steps) to 2.4 min (20 atoms, 180 k-points, 8 steps) on 16 vCPUs (AMD EPYC), summing to 5.0 min.", "Our DFT code, r²SCAN single point with band energies, 4 runs (40 atoms, spin-polarised): from 22 s (36 k-points, bands at 19 k-points) to 2.6 min (240 k-points, bands at 176 k-points) on 16 vCPUs (AMD EPYC), summing to 6.5 min.", "Our DFT code, r²SCAN+SOC single point with band energies (40 atoms, 36 k-points, bands at 19 k-points): 1.7 min on 16 vCPUs (AMD EPYC).", "Together these used 7.3 vCPU-hours."]}}